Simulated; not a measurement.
{"formula": "Bi2WO6", "space_group": "P4_2/mnm", "property": "relaxed structure and formation energy", "method": {"name": "r²SCAN", "program": "dft", "known_error": "On oxides and halides in our tests, it missed measured formation enthalpies by 0.07 eV per atom and volumes by 1% on average. Its competing phases and elements may have used any of our builds. Put on one zero, their energies agreed within 0.13 meV per atom in nine of ten, but about one magnetic run in fifty ended in another state."}, "notes": ["A learned potential took the relaxation's first steps, and DFT finished it. No distortion of lower symmetry was looked for, except any that an order of spins or orbitals brings, so the crystal may be unstable against one.", "The values with spin–orbit coupling rest on a further run, with no atom moved. All the others leave it out. In our tests on four compounds of Pb, formation energies lay 0.12 eV per atom below measured enthalpies on average without the coupling, and 0.03 below with it.", "The hull is built from a list of measured and predicted phases of these elements, in the same method. Most of those were relaxed by a learned potential and then loosely by DFT, which in a few left the potential's cell as it was.", "In our tests the cohesive energies of 22 transition metals missed by 0.4 eV per atom on average, and a compound carries its elements' errors in proportion.", "Without spin–orbit coupling, which lowers free atoms of Tl, Pb, Bi and Po, the cohesive energy is too high.", "A label such as O1 counts that element's sites, in the structure's order.", "The formation energy is relative to rhombohedral Bi, bcc W and O₂ molecules.", "The gap in r²SCAN is typically 20 to 30% too narrow, by our tests.", "With spin–orbit coupling a gap in r²SCAN is usually too narrow, so it needn't be nearer the real one than the gap without."], "structure": {"cell": {"a": 5.035, "c": 10.352}, "sites": [["Bi", "4e", 0, 0, 0.3363], ["W", "2a", 0, 0, 0], ["O", "4f", 0.2751, 0.2751, 0], ["O", "8j", 0.3189, 0.3189, 0.363]], "relaxed_in": "r²SCAN", "before_relaxation": {"source": "a calculated one from the Alexandria database", "space_group": "P4_2/mnm", "cell": {"a": 5.126, "c": 10.376}, "sites": [["Bi", "4e", 0, 0, 0.3352], ["W", "2a", 0, 0, 0], ["O", "4f", 0.2735, 0.2735, 0], ["O", "8j", 0.3188, 0.3188, 0.36]]}}, "values": {"formation_energy_eV_per_atom": -1.717, "energy_above_hull_meV_per_atom": 128, "cohesive_energy_eV_per_atom": 5.0, "band_gap_eV": 1.77, "gap_is_direct": false, "least_direct_gap_eV": 2.13, "density_g_per_cm3": 8.83, "volume_Å3_per_atom": 14.58, "magnetic_order": "none", "formation_energy_with_spin_orbit_eV_per_atom": -1.595, "band_gap_with_spin_orbit_eV": 1.45, "least_direct_gap_with_spin_orbit_eV": 1.78, "dimensions_of_bonding": 3, "is_polar": false, "nearest_neighbours_Å": {"W–O": 1.92, "Bi–O": 2.29}, "neighbours": {"Bi": "6 O (2 at 2.29, 2 at 2.33 and 2 at 2.43 Å) [BiO₆ octahedron, angles 64 to 105°]", "W": "6 O (4 at 1.92 and 2 at 1.96 Å) [WO₆ octahedron, angles 85 to 95°]", "O1": "1 W at 1.96 Å and 2 Bi at 2.33 Å", "O2": "1 W at 1.92 Å and 2 Bi at 2.29 and 2.43 Å"}, "shortest_distances_of_other_pairs_Å": {"Bi–Bi": 3.39, "Bi–W": 3.48}, "lowest_mixture_of_other_formulas": [{"formula": "Bi2W2O9", "space_group": "Pbcn", "share_of_atoms": 0.578, "formation_energy_eV_per_atom": -1.993, "structure_is_from": "the Materials Project"}, {"formula": "Bi6WO12", "space_group": "R-3", "share_of_atoms": 0.422, "formation_energy_eV_per_atom": -1.537, "structure_is_from": "Alexandria"}], "energy_above_that_mixture_meV_per_atom": 84}, "measured": ["Measured on Bi2WO6 (Pca21): density 9.5 g/cm³.", "Measured on Bi2WO6 (Pca21): formation enthalpy -1441 kJ/mol (oxide-melt solution calorimetry).", "Measured on Bi2WO6 (Pca21): formation enthalpy -1441 kJ/mol, or -1.659 eV/atom (oxide-melt solution calorimetry).", "Measured on Bi2WO6 (Pca21): volume 13.55 Å³/atom (diffraction).", "Measured on Bi2WO6 (Pca21): volume 13.53 Å³/atom (296 K, diffraction)."], "notes_on_the_results": {"notes": ["Through its 6 O, Bi shares edges with 1 Bi and 1 W, and corners with 4 Bi (Bi–O–Bi 115°) and 4 W. Through its 6 O, W shares edges with 2 Bi, and corners with 8 Bi.", "The crystal lies 128 meV per atom above another structure of this formula, a measured one (COD 2108252) in space group Pca2_1. That structure has a formation energy of −1.844 eV per atom and 13.9 Å³ per atom, and is listed with 36 atoms in its primitive cell. On its own mesh of k-points, that structure's gap is 2.6 eV in r²SCAN.", "No moments survive from a start with parallel spins.", "The band gap is indirect, from Γ to M. The least direct gap lies at Γ."]}, "run_times": {"relaxation_and_ground_state": ["The learned potential PET-MAD, first guess at the structure, which DFT may not use (18 atoms): 15 s on 4 vCPUs (AMD EPYC).", "r²SCAN single point, 3 runs (18 atoms): from 8 s (32 k-points) to 14 s (144 k-points) on 4 vCPUs (AMD EPYC), summing to 36 s.", "r²SCAN relaxation (18 atoms, 75 k-points, 7 steps): 9 s on 16 vCPUs (AMD EPYC).", "r²SCAN single point with band energies (18 atoms, 75 k-points, bands at 43 k-points): 7 s on 16 vCPUs (AMD EPYC).", "r²SCAN single point with band energies (18 atoms, 75 k-points, bands at 18 k-points): 11 s on 4 vCPUs (AMD EPYC).", "r²SCAN+SOC single point with band energies, 2 runs (18 atoms, 32 k-points): 11 s (bands at 11 k-points) and 13 s (with a search for the band edges over many further k-points) on 16 vCPUs (AMD EPYC).", "Together these used 15 vCPU-minutes."]}}